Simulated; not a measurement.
{"material": "amorphous Sn₄₁Zn₃₄Ga₂₅ oxide", "family": "amorphous oxide semiconductors", "design": {"base": "Sn", "second": "Zn", "second_percent": 34, "third": "Ga", "third_percent": 25, "fourth": null, "fourth_percent": 0}, "nominal_atomic_percent": {"Ga": 9.86, "O": 60.55, "Sn": 16.17, "Zn": 13.41}, "method": "One cell of this glass, which learned potentials quenched from the melt and DFT then relaxed. One cell's values scatter about the glass's. Springs kept the hot anions from pairing. So fast a quench leaves more disorder than a real glass has, and the composition may really crystallise or unmix. VASP then calculated the cells in r²SCAN+rVV10 at one k-point, without spin. A cell counts as relaxed if no force is over 0.15 eV/Å. A learned potential proposes how the ions follow a strain or a field, and directions in which it slides are pinned. That can leave one cell's modulus a fifth too high. The moduli are Voigt's averages, an upper bound. Neighbours are counted within 1.32 times the cation's usual distance to its three nearest anions, and their means are over the cations. The mean bond length averages each kind of bond's median. The formation energy is from the elements' crystals and molecules, whose runs had their own cutoff and k-meshes, with no correction. The electrons' responses are plain r²SCAN's. ε∞ is from our DFT code, by perturbation theory on a 3×3×3 mesh, with the cells as VASP had relaxed them. The ions' part of κ is VASP's, with Born charges from a finite field at one k-point. The spectrum is VASP's, of independent electrons on a 3×3×3 mesh, with the empty bands raised by HSE06's shift. Tauc's line is fitted where α is 30,000 to 200,000 per cm, and no gap is given where it ends well below the cells' lowest transitions. The index is at 633 nm, from our DFT code's ε∞, with that spectrum's dispersion.", "check_against_measurements": {"summary": "Against measurements on dense films and bulk glasses of oxides and oxynitrides, this method's mean error, and its root-mean-square error in a change, were: density 1% low and 5% (45 cases); Young's modulus 18% low and 21% (29 cases); index 1% high and 3% (34 cases); dielectric constant κ 3% low and 37% (76 cases); Tauc gap 13% low and 23% (31 cases, and 1 with no value). Over amorphous materials of all sorts, they were 1% high and 2% for 50 bond lengths, and 1% high and 13% for 53 coordination numbers. No formation energy or thermal conductivity was compared. Those cases had ε∞ from VASP's finite field at one k-point, so the index and κ with our DFT code's ε∞ haven't been compared with measurements.", "properties": {"density": {"bar": "met", "least_change_taken_as_resolved": "12%"}, "Young's modulus": {"bar": "missed, with an error in a change of 21% (23% among films), against a bar of 11% and 64% for predicting no change", "least_change_taken_as_resolved": "26%"}, "refractive index": {"bar": "missed, with an error in a change of 4.1% among films, against a bar of 3.5% and 19% for predicting no change", "least_change_taken_as_resolved": "7%"}, "dielectric constant κ": {"bar": "missed, with an error in a change of 37% (45% among films), against a bar of 15% and 90% for predicting no change", "least_change_taken_as_resolved": "57%"}, "mean bond length": {"bar": "missed, with an error in a change of 2.7% among films, against a bar of 2% and 22% for predicting no change", "least_change_taken_as_resolved": "4%"}, "mean coordination number": {"bar": "missed, with an error in a change of 13% (15% among films), against a bar of 10% and 69% for predicting no change", "least_change_taken_as_resolved": "17%"}}}, "atoms_in_the_cell": {"Ga": 10, "O": 63, "Sn": 17, "Zn": 14}, "density_g_per_cm3": 6.118, "youngs_modulus_gpa": 125.2, "mean_coordination": 5.146, "mean_bond_length_angstrom": 2.006, "formation_energy_ev_per_atom": -1.762, "static_dielectric_constant": 15.252, "refractive_index": 2.091, "bulk_modulus_gpa": 112.818, "shear_modulus_gpa": 47.603, "electronic_dielectric_constant": 4.166, "hse06_gap_between_levels_at_gamma_ev": 2.45, "failures": [], "structure_from_the_learned_potential": {"cubic_cell_side_angstrom": 10.808, "positions_angstrom": {"Ga": [[1.567, 2.747, 0.375], [9.88, 1.326, 8.731], [1.664, 7.846, 1.412], [3.744, 0.402, 3.85], [6.036, 2.627, 8.441], [5.523, 8.679, 3.152], [0.666, 3.983, 8.557], [1.667, 8.785, 4.472], [4.688, 5.572, 7.787], [5.808, 5.761, 1.34]], "O": [[7.942, 10.211, 4.751], [6.234, 4.392, 2.789], [10.218, 2.807, 7.458], [0.159, 8.553, 8.104], [0.655, 0.428, 6.497], [1.884, 3.57, 7.059], [7.115, 4.888, 5.313], [7.955, 9.666, 10.272], [7.644, 6.061, 1.399], [3.748, 4.568, 4.244], [2.439, 9.004, 9.432], [6.135, 1.039, 7.472], [9.45, 10.707, 2.272], [7.232, 8.96, 2.232], [9.482, 4.217, 4.543], [0.077, 2.924, 10.073], [8.975, 6.825, 3.987], [0.641, 5.815, 8.287], [9.036, 4.885, 10.244], [8.662, 1.559, 10.158], [4.86, 4.699, 0.265], [6.511, 1.131, 1.292], [2.245, 4.254, 1.467], [1.102, 6.513, 0.172], [8.47, 3.009, 2.128], [5.995, 8.064, 4.977], [5.989, 7.267, 10.613], [1.228, 7.311, 3.145], [0.985, 2.143, 2.125], [1.229, 4.071, 4.352], [3.484, 8.174, 4.197], [9.088, 5.404, 7.172], [4.707, 3.742, 7.703], [4.884, 8.866, 7.94], [2.884, 1.967, 4.74], [8.226, 1.811, 5.702], [10.588, 1.539, 4.477], [3.908, 6.358, 6.298], [7.546, 3.608, 8.182], [2.678, 1.265, 0.084], [5.263, 6.939, 2.613], [4.875, 10.079, 10.346], [8.672, 7.336, 9.471], [0.459, 0.231, 9.244], [5.007, 1.919, 9.777], [3.373, 7.384, 0.751], [5.826, 2.089, 4.392], [4.017, 1.877, 2.421], [9.018, 0.041, 7.6], [4.761, 10.459, 5.313], [9.592, 7.939, 1.398], [0.827, 6.481, 5.598], [4.661, 10.205, 2.501], [1.192, 9.564, 1.368], [3.056, 0.719, 7.883], [6.374, 6.295, 7.784], [3.588, 6.43, 9.072], [10.134, 5.015, 2.216], [8.671, 8.017, 6.699], [10.493, 9.297, 4.558], [2.336, 3.876, 9.674], [2.293, 8.915, 6.329], [2.042, 10.463, 3.828]], "Sn": [[9.608, 0.126, 5.649], [1.19, 2.215, 5.77], [7.899, 5.592, 8.82], [1.624, 10.104, 7.834], [9.036, 8.808, 3.208], [7.778, 7.916, 0.441], [0.087, 5.774, 3.883], [10.336, 6.988, 7.012], [4.356, 8.217, 9.866], [6.51, 0.665, 5.562], [8.132, 5.019, 3.113], [4.303, 8.475, 6.058], [4.579, 0.823, 0.746], [8.193, 0.273, 0.783], [8.547, 3.667, 6.311], [3.049, 5.426, 0.008], [2.67, 3.21, 3.132]], "Zn": [[8.828, 9.102, 8.439], [3.322, 2.501, 8.627], [7.254, 6.899, 5.917], [5.512, 3.986, 4.742], [2.4, 5.123, 5.921], [1.63, 10.484, 10.647], [10.047, 6.102, 0.576], [1.355, 7.366, 9.228], [0.659, 0.215, 2.618], [3.967, 6.38, 3.859], [6.547, 2.463, 2.629], [10.145, 2.803, 3.077], [9.098, 3.218, 0.265], [4.798, 0.01, 8.451]]}}, "structure_relaxed_by_dft": {"cubic_cell_side_angstrom": 10.798, "positions_angstrom": {"Ga": [[1.564, 2.73, 0.359], [9.882, 1.354, 8.738], [1.677, 7.828, 1.422], [3.743, 0.424, 3.86], [6.047, 2.607, 8.446], [5.496, 8.679, 3.151], [0.662, 3.99, 8.539], [1.67, 8.77, 4.467], [4.695, 5.56, 7.776], [5.802, 5.755, 1.321]], "O": [[7.943, 10.196, 4.734], [6.208, 4.401, 2.793], [10.22, 2.822, 7.411], [0.16, 8.563, 8.086], [0.666, 0.434, 6.49], [1.909, 3.562, 7.059], [7.093, 4.87, 5.323], [7.959, 9.662, 10.267], [7.656, 6.033, 1.369], [3.732, 4.56, 4.248], [2.441, 8.996, 9.432], [6.142, 1.021, 7.469], [9.438, 10.703, 2.273], [7.215, 8.957, 2.225], [9.466, 4.22, 4.537], [0.068, 2.877, 10.023], [8.952, 6.816, 3.986], [0.642, 5.823, 8.268], [9.091, 4.866, 10.196], [8.624, 1.566, 10.145], [4.853, 4.675, 0.247], [6.493, 1.131, 1.291], [2.239, 4.257, 1.463], [1.108, 6.496, 0.171], [8.437, 3.011, 2.126], [6.0, 8.062, 4.975], [5.987, 7.253, 10.604], [1.235, 7.284, 3.152], [0.974, 2.148, 2.117], [1.216, 4.063, 4.362], [3.498, 8.172, 4.179], [9.071, 5.419, 7.159], [4.72, 3.726, 7.672], [4.884, 8.849, 7.935], [2.867, 1.972, 4.733], [8.215, 1.812, 5.685], [10.571, 1.529, 4.463], [3.914, 6.355, 6.282], [7.553, 3.602, 8.18], [2.672, 1.24, 0.103], [5.279, 6.927, 2.614], [4.893, 10.054, 10.349], [8.681, 7.332, 9.467], [0.462, 0.227, 9.236], [4.991, 1.918, 9.775], [3.388, 7.37, 0.759], [5.789, 2.068, 4.399], [4.034, 1.914, 2.409], [9.017, 0.06, 7.596], [4.764, 10.44, 5.31], [9.582, 7.931, 1.416], [0.823, 6.484, 5.591], [4.638, 10.21, 2.489], [1.175, 9.541, 1.388], [3.063, 0.715, 7.88], [6.379, 6.292, 7.785], [3.587, 6.414, 9.06], [10.127, 5.0, 2.218], [8.664, 8.038, 6.684], [10.487, 9.275, 4.564], [2.327, 3.868, 9.665], [2.298, 8.9, 6.325], [2.042, 10.458, 3.833]], "Sn": [[9.607, 0.125, 5.648], [1.172, 2.23, 5.76], [7.901, 5.587, 8.822], [1.631, 10.096, 7.826], [9.012, 8.807, 3.218], [7.777, 7.911, 0.442], [0.077, 5.764, 3.886], [10.322, 7.0, 7.001], [4.355, 8.203, 9.853], [6.512, 0.654, 5.558], [8.114, 5.011, 3.103], [4.306, 8.465, 6.053], [4.565, 0.815, 0.747], [8.174, 0.283, 0.79], [8.534, 3.67, 6.301], [3.042, 5.417, 0.004], [2.66, 3.217, 3.123]], "Zn": [[8.827, 9.115, 8.442], [3.315, 2.514, 8.574], [7.258, 6.893, 5.905], [5.488, 3.966, 4.77], [2.394, 5.132, 5.923], [1.602, 10.462, 10.652], [10.042, 6.092, 0.581], [1.336, 7.374, 9.227], [0.654, 0.222, 2.626], [3.988, 6.366, 3.867], [6.487, 2.471, 2.622], [10.116, 2.79, 3.065], [9.073, 3.219, 0.27], [4.805, 0.006, 8.459]]}}, "run_times": ["melt and quench on the learned potential PET-MAD-S 1.6, 6 runs (99 to 104 atoms): 9,112 to 15,511 s each on 4 vCPUs (AMD EPYC).", "r²SCAN response to a field in our DFT code, 4 runs (99 to 104 atoms): 26 to 29 s each on one H100."]}